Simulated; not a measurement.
{"formula": "MnInSn2Se5", "space_group": "Cmc2_1", "property": "electric field gradients and quadrupole couplings", "method": {"name": "r²SCAN+rVV10", "program": "dft", "known_error": "In our tests on 74 crystals, none a known magnet or with a U, 83 quadrupole couplings lay typically 10% from the measured ones, but small ones can be far off, and in four salts with nearly degenerate d orbitals Fe's Mössbauer splittings were mostly 1.6 to 3 times too large."}, "notes": ["The gradients are for atoms at rest. Vzz is the tensor's principal value of largest size. A coupling is the size of eQVzz/h, for the isotope's tabulated quadrupole moment Q (Stone, IAEA, INDC(NDS)-0833, 2021). A site's number counts its element's sites in the structure's order.", "Spin–orbit coupling is left out, which can move the gradients at and beside In and Sn. In our tests it moved some heavy elements' by next to nothing, and Bi's in Bi₂Se₃ by over half.", "The gradients are those of the magnetic state, whose order, uneven filling of the orbitals or slight distortion can give a site a gradient or an asymmetry that the structure's symmetry forbids. Where it makes a site's atoms differ, the largest is given. An NQR line leaves out the hyperfine field of that order, which would split it.", "The remaining notes are on the crystal's structure and ground state.", "Without a U, r²SCAN+rVV10 can turn an insulating sulfide or selenide with moments into a metal, as r²SCAN did GaV₄S₈ in our tests, though most such metals had no gap in HSE06 either.", "r²SCAN+rVV10 can give a metal moments that are too large, or that the real one lacks, and can choose the wrong order."], "caution": "Some of these results are doubtful; see the notes after them.", "structure": {"cell": {"a": 3.887, "b": 19.198, "c": 12.752}, "sites": [["Mn", "4a", 0, 0.2254, 0], ["In", "4a", 0, 0.4279, 0.4377], ["Sn", "4a", 0, 0.0987, 0.2608], ["Sn", "4a", 0, 0.1367, 0.6375], ["Se", "4a", 0, 0.0354, 0.0564], ["Se", "4a", 0, 0.2846, 0.6318], ["Se", "4a", 0, 0.3002, 0.3717], ["Se", "4a", 0, 0.3592, 0.9887], ["Se", "4a", 0, 0.4966, 0.2643]], "relaxed_in": "r²SCAN+rVV10", "starting_structure": "a calculated one from the Alexandria database"}, "values": {"sites": {"Mn": {"Vzz_1e21_V_per_m2": 1.17, "asymmetry": 0.43, "isotope": "55Mn", "quadrupole_coupling_size_MHz": 9.35, "highest_NQR_line_MHz": 2.71}, "In": {"Vzz_1e21_V_per_m2": -3.86, "asymmetry": 0.19, "Vzz_axis": "at 50° to its shortest bond (to Se)", "isotope": "115In", "quadrupole_coupling_size_MHz": 72.0, "highest_NQR_line_MHz": 12.0}, "Sn1": {"Vzz_1e21_V_per_m2": 12.6, "asymmetry": 0.93}, "Sn2": {"Vzz_1e21_V_per_m2": -13.0, "asymmetry": 0.9}, "Se1": {"Vzz_1e21_V_per_m2": -14.3, "asymmetry": 0.36}, "Se2": {"Vzz_1e21_V_per_m2": -2.53, "asymmetry": 0.34}, "Se3": {"Vzz_1e21_V_per_m2": 8.29, "asymmetry": 0.1}, "Se4": {"Vzz_1e21_V_per_m2": -14.9, "asymmetry": 0.13}, "Se5": {"Vzz_1e21_V_per_m2": 12.3, "asymmetry": 0.58}}}, "ground_state": {"method": "r²SCAN+rVV10", "program": "dft", "energy_above_hull_meV_per_atom": 69, "magnetic_order": "ferromagnetic"}, "notes_on_the_results": {"notes": ["By Löwdin's projections, In's p orbital along the axis of Vzz holds 0.56 electrons, and the two across it 0.55 each on average. These counts move charge from anions to cations, so they compare only between sites with like neighbours, and to about 0.03 electron. In our tests an imbalance of under 0.2 electron followed the gradient poorly.", "At Mn, Sn1, Sn2, Se1, Se2, Se3, Se4 and Se5, a coarser mesh of k-points may change the gradient by up to a quarter, or by 0.04 × 10²¹ V/m² where it is small.", "Where the asymmetry is near 1, Vzz's sign and axis say little."]}, "run_times": {"this_property": ["r²SCAN+rVV10 single point with electric field gradients, 2 runs (18 atoms, spin-polarised): 2.8 min (180 k-points) and 4.6 min (540 k-points) on 16 vCPUs (AMD EPYC).", "r²SCAN+rVV10 single point (18 atoms, 240 k-points, spin-polarised): 3.3 min on 16 vCPUs (AMD EPYC).", "Together these used 2.8 vCPU-hours."]}}